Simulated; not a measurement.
{"formula": "K2CeSc2Se6", "space_group": "C2/m", "property": "refractive index and optical absorption", "method": {"name": "r²SCAN+rVV10 by independent particles, moved to HSE06's gap, without excitons, local fields, phonons or spin–orbit coupling", "program": "dft", "known_error": "In our tests on 54 crystals with direct gaps over 1.2 eV, it missed the refractive index measured below the gap by 3% on average, while Abbe numbers were about a quarter too high, and absorption near the edge was often only half the measured."}, "notes": ["r²SCAN+rVV10 misplaces the f levels of Ce, so the transitions from or to them are unreliable.", "The onsets share the error of HSE06's gap. In our three tests on gaps that end in an empty f level, HSE06 without spin–orbit coupling lay 0 to 1.1 eV above the measured optical gap.", "The remaining notes are on the crystal's structure and ground state.", "r²SCAN leaves the 4f electron of trivalent Ce at the Fermi level, which can make an insulator a metal. A partly filled 4f shell has several states in r²SCAN, and a calculation can end in one that is up to 0.1 eV per atom above the lowest."], "caution": "Some of these results are doubtful; see the notes after them.", "structure": {"cell": {"a": 6.902, "b": 12.05, "c": 8.007, "beta": 106.48}, "sites": [["K", "4g", 0, 0.164, 0], ["Ce", "2c", 0, 0, 0.5], ["Sc", "4h", 0, 0.333, 0.5], ["Se", "4i", 0.2823, 0, 0.3015], ["Se", "8j", 0.2375, 0.1726, 0.6979]], "relaxed_in": "r²SCAN+rVV10", "starting_structure": "a calculated one from the Alexandria database"}, "values": {"refractive_index_at_long_wavelengths": 2.41, "electronic_permittivity": 5.82, "refractive_index_at_589_nm": 2.74, "refractive_index_at_589_nm_by_polarisation": {"perpendicular to the ab plane": 2.35, "along b": 2.9, "along a": 2.92}, "birefringence_at_long_wavelengths": 0.304, "birefringence_at_589_nm": 0.566, "abbe_number": null, "onset_of_direct_absorption_at_1_per_μm_eV": 2.35, "onset_above_band_gap_eV": 0.41, "onset_of_direct_absorption_at_10_per_μm_eV": 2.54, "direct_absorption_at_589_nm_per_μm": 0.1, "efficiency_of_an_ideal_solar_cell_0.5_μm_thick_by_direct_absorption_percent": 13.8}, "ground_state": {"method": "r²SCAN+rVV10", "program": "dft", "energy_above_hull_meV_per_atom": 33, "magnetic_order": "none"}, "notes_on_the_results": {"notes": ["Every transition is moved up by 0.98 eV, which makes the least direct gap 2.03 eV, as in HSE06. The band gap in HSE06 is 1.94 eV, and without phonons nothing is absorbed between the two.", "The transition across r²SCAN+rVV10's least direct gap, at Γ, is forbidden or nearly so: its Kane energy 2|p|²/m is under 0.01 eV. The first transition at that point whose mean Kane energy is 1 eV or more lies 1.79 eV higher.", "Direct absorption that is under 1 per μm, but can still matter in a thick piece, begins at the least direct gap of 2.03 eV.", "Some polarisation reaches 1 per μm at 2.31 eV, and at 2.57 eV all of them do, a spread of 0.26 eV. The first polarisation lies along a and the last perpendicular to the ab plane, 89° apart.", "Up to 9 eV, the mean ε₂, smoothed by 0.1 eV, has peaks of 4.0 at 2.8 eV, 8.5 at 4.0 eV, 7.7 at 6.0 eV and 5.7 at 8.2 eV.", "Light of 589 nm lies above the direct gap, so the index there is the real part of a complex one, which we haven't tested and which can change fast with the wavelength. The mean index rises by 0.6029 from 656 to 486 nm, for an Abbe number of 2.9, which doesn't count, since the crystal absorbs at or near those wavelengths.", "Sunlight (AM1.5G) offers 16.1 mA/cm² above the band gap of 1.94 eV, of which a film 500 nm thick on a mirror, with no reflection at its front, absorbs 9.3 by direct transitions. With only the radiative loss of a perfect absorber with that gap, a film's efficiency would be 13.8%.", "Spin–orbit coupling, which is left out, narrows the least direct gap by 0.20 eV, and may move the onsets by as much. The absorption at 589 nm could then be much stronger.", "The remaining notes are on the crystal's structure and ground state.", "At its size, the gap in r²SCAN+rVV10 is typically 20 to 40% too narrow, by our tests, and can be under half the real one.", "Its Ce comes out tetravalent, with no moment, which is doubtful in a compound without N, O, F or Cl: in our tests Ce was trivalent in all 30 such compounds that had a gap and a measured structure, though most of their formulas ask for that. So the real crystal, if it exists, may have moments on Ce, and then a narrower gap or none, whatever the method's usual error."]}, "run_times": {"this_property": ["HSE06 single point with band energies (11 atoms, 48 k-points, bands at 3 k-points): 3.1 min on 16 vCPUs (AMD EPYC).", "r²SCAN+rVV10 single point with independent-particle optics (11 atoms, 4×4×4 k-mesh, 153 bands, k·p interpolation between the k-points): 88 s on 4 vCPUs (AMD EPYC).", "r²SCAN+rVV10 single point with independent-particle optics (11 atoms, 4×4×4 k-mesh, 1 k-point for the optics, 40 empty bands): 50 s on 4 vCPUs (AMD EPYC).", "Together these used 59 vCPU-minutes."]}}